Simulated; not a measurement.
{"formula": "Li2AcInO4", "space_group": "I-42m", "property": "electric field gradients and quadrupole couplings", "method": {"name": "r²SCAN", "program": "dft", "known_error": "In our tests on 74 crystals, 83 quadrupole couplings of various elements lay typically 10% from the measured ones, and within 25% four times in five, though small ones can be far off."}, "notes": ["The gradients are for atoms at rest. Vzz is the tensor's principal value of largest size. A coupling is the size of eQVzz/h, for the isotope's tabulated quadrupole moment Q (Stone, IAEA, INDC(NDS)-0833, 2021).", "Spin–orbit coupling is left out, which can move the gradients at and beside In. In our tests it moved some heavy elements' by next to nothing, and Bi's in Bi₂Se₃ by over half.", "We haven't compared a gradient at Ac with measurement, so the known error doesn't cover it.", "The remaining notes are on the crystal's structure and ground state.", "The gap in r²SCAN is typically 20 to 30% too narrow, by our tests.", "With spin–orbit coupling a gap in r²SCAN is usually too narrow, so it needn't be nearer the real one than the gap without."], "values": {"sites": {"Li": {"Vzz_1e21_V_per_m2": 0.39, "asymmetry": 0.0, "isotope": "7Li", "quadrupole_coupling_size_MHz": 0.372, "highest_NQR_line_MHz": 0.186}, "In": {"Vzz_1e21_V_per_m2": 0.41, "asymmetry": 0.0, "Vzz_axis": "along c", "isotope": "115In", "quadrupole_coupling_size_MHz": 7.72, "highest_NQR_line_MHz": 1.29}, "Ac": {"Vzz_1e21_V_per_m2": -3.28, "asymmetry": 0.0}, "O": {"Vzz_1e21_V_per_m2": 5.47, "asymmetry": 0.13, "isotope": "17O", "quadrupole_coupling_size_MHz": 3.38, "highest_NQR_line_MHz": 1.01}}}, "structure": {"cell": {"a": 5.499, "c": 6.969}, "sites": [["Li", "4d", 0, 0.5, 0.25], ["In", "2a", 0, 0, 0], ["Ac", "2b", 0, 0, 0.5], ["O", "8i", 0.2173, 0.2173, 0.1711]], "relaxed_in": "r²SCAN", "starting_structure": "a calculated one from the Alexandria database"}, "ground_state": {"method": "r²SCAN", "program": "dft", "energy_above_hull_meV_per_atom": 57, "magnetic_order": "none"}, "notes_on_the_results": {"notes": ["By Löwdin's projections, In's p orbital along the axis of Vzz holds 0.43 electrons, and the two across it 0.42 each on average. These counts move charge from anions to cations, so they compare only between sites with like neighbours, and to about 0.03 electron. In our tests an imbalance of under 0.2 electron followed the gradient poorly."]}, "run_times": {"this_property": ["r²SCAN single point with electric field gradients (8 atoms, 7×7×7 k-mesh): 12 s on 4 vCPUs (Intel Xeon).", "r²SCAN single point (8 atoms, 7×7×7 k-mesh): 27 s on 4 vCPUs (Intel Xeon).", "Together these used 2.6 vCPU-minutes."]}}